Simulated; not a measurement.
{"formula": "CaAl2O4", "space_group": "P6_3", "property": "spontaneous polarisation and its reversal", "method": {"name": "r²SCAN, by the Berry phase along a path from a relaxed non-polar structure, at 0 K", "program": "The DFT code, with our own scripts for that structure, the path, the branch and the barrier", "known_error": "In our tests on 22 ferroelectric phases, the polarisation at 0 K was typically 28% from the one measured at finite temperature and usually too high, by half or more in all five with barriers under 5 meV per atom. At worst it was 6.6 times the measured one in SrBi₂Ta₂O₉ and 3.5 times in Sn₂P₂S₆, or 1.9 and 2.3 times other published values, which we took up only after seeing those misses. No measurement tests the barrier or the field."}, "notes": ["The polarisation is the change from the reference, a non-polar structure halfway to the reversed crystal, on the one branch that the Berry phase follows over 7 points of a path from there to the crystal, which are interpolated and not relaxed. It is the charge that this route carries, and one that moves other atoms, or turns whole molecules, can give another size or the opposite sign.", "The reference was relaxed with its symmetry held, and is given with its own axes, origin and order of sites.", "The shifts of the crystal's sites run from the reference to the crystal, and are measured from the mean of the O atoms.", "The reference is the top of the path. Another route could be easier.", "The ideal field comes from the path's steepest slope of the energy against the polarisation, with the whole crystal turning over at once. Real crystals switch at far lower fields, by moving the walls between domains, if they don't break down first.", "The remaining notes are on the crystal's structure and ground state.", "A real form can lie above another if it is made at high pressure or temperature. DFT can also misrank two forms, as r²SCAN puts rutile above anatase, and hcp Co above bcc.", "The gap in r²SCAN is typically 20 to 30% too narrow, by our tests."], "caution": "The crystal's structure or ground state is in some doubt; see the notes after the results.", "structure": {"cell": {"a": 8.743, "c": 8.096}, "sites": [["Ca", "2a", 0, 0, 0], ["Ca", "2b", "1/3", "2/3", 0.0032], ["Ca", "2b", "1/3", "2/3", 0.5707], ["Al", "6c", 0.0207, 0.3393, 0.7051], ["Al", "6c", 0.0278, 0.3419, 0.3118], ["O", "6c", 0.0985, 0.5531, 0.7871], ["O", "6c", 0.111, 0.2244, 0.8034], ["O", "6c", 0.1214, 0.3836, 0.5093], ["O", "6c", 0.2081, 0.7908, 0.177]], "relaxed_in": "r²SCAN", "starting_structure": "a calculated one from the Materials Project"}, "values": {"spontaneous_polarisation_μC_per_cm2": 6.1, "switching_barrier_upper_bound_meV_per_atom": 11.3, "polar_well_depth_upper_bound_meV_per_atom": 11.3, "ideal_switching_field_upper_bound_MV_per_cm": 35.8, "its_components_along_the_axes_μC_per_cm2": {"c": 6.1}, "quanta_between_branches_μC_per_cm2": {"c": 24.2}, "shifts_along_the_polarisation_Å": {"Ca1": 0.05, "Ca2": 0.01, "Ca3": 0.37, "Al1": 0.01, "Al2": 0.02, "O1": 0.03, "O2": 0.06, "O3": 0.02, "O4": -0.11}, "reference_band_gap_eV": 4.85, "reference_energy_above_the_crystal_meV_per_atom": 11.3, "reference_structure": {"space_group": "P321", "cell": {"a": 8.757, "c": 8.111}, "sites": [["Ca", "1a", 0, 0, 0], ["Ca", "1b", 0, 0, 0.5], ["Ca", "2d", "1/3", "2/3", 0.0105], ["Ca", "2d", "1/3", "2/3", 0.4627], ["Al", "6g", 0.0015, 0.3579, 0.6956], ["Al", "6g", 0.0052, 0.6828, 0.8004], ["O", "3e", 0.7526, 0, 0], ["O", "3f", 0.444, 0, 0.5], ["O", "6g", 0.0991, 0.5468, 0.8195], ["O", "6g", 0.1204, 0.2459, 0.688], ["O", "6g", 0.2181, 0.7759, 0.2581]]}}, "ground_state": {"method": "r²SCAN", "program": "dft", "energy_above_hull_meV_per_atom": 20, "magnetic_order": "none"}, "notes_on_the_results": {"notes": ["The path has a gap at every point that was calculated.", "Of three possible references that were found, DFT was given only the one that a learned potential, PET-OMat, chose after relaxing each itself. No value here is the potential's.", "The remaining notes are on the crystal's structure and ground state.", "The crystal lies 20 meV per atom above another structure of this formula, one from the Materials Project in space group P2_1/m."]}, "run_times": {"this_property": ["The learned potential PET-OMat, screening of polarisation-switching paths (42 atoms, 3 paths): 16 s on 4 vCPUs (Intel Xeon).", "r²SCAN relaxation (42 atoms, 18 k-points, 6 steps): 34 s on 16 vCPUs (AMD EPYC).", "r²SCAN single point (42 atoms, 5×5×5 k-mesh): 16 s on 16 vCPUs (AMD EPYC).", "r²SCAN single point with band energies (42 atoms, 18 k-points, bands at 50 k-points): 60 s on 16 vCPUs (AMD EPYC).", "r²SCAN single point with band energies (42 atoms, 18 k-points, bands at 4 k-points): 22 s on 4 vCPUs (AMD EPYC).", "r²SCAN single point with Berry-phase polarisation, 7 runs (42 atoms, 3×3×3 k-mesh): 1.7 to 2.3 min each on 4 vCPUs (AMD EPYC), summing to 15 min.", "Together these used 91 vCPU-minutes."]}}